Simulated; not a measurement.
{"formula": "Y8SiTe3Se3", "space_group": "R-3m", "property": "orbital make-up of the electronic states", "method": {"name": "r²SCAN+rVV10, with Löwdin's projections of the states", "program": "our DFT code", "known_error": "In our tests on 61 crystals, our DFT code and VASP agreed within 0.05 eV on a centre and 1 point on a share nine times in ten, but another choice of orbitals often changes a share by 10 to 60% of itself, and typically moves a centre by 0.1 eV, or by 0.3 for an early metal's d and 0.7 for a metal's p."}, "notes": ["Our DFT code projects the states on free atoms' orbitals, made orthogonal by Löwdin's method, and our own script averages over energy, so counts and shares are approximate.", "A shell's centre is the mean energy of the middle 80% of its filled states, over all its element's atoms, and its marks are the means around their 10% and 90% points. Its count includes its share of the bonds, so a formally empty shell has one too.", "Energies are from the Fermi level, and states are counted down to −17 eV. A shell may have gaps between its marks, so its centre is a mean and needn't be a level. Weight in a distant band can pull a mark far out, and the centre too.", "Densities of states are of both spins, and are converged to about 5%, except beside narrow peaks and in dips. Those at the Fermi level are averaged over about 0.1 eV, so beside a steep edge they take in its tail.", "The rest of the states lies in shells that aren't named, such as most elements' outer s, or in no orbital, as between the atoms. Most metals' empty p shells aren't projected on, so their neighbours' counts and shares take in part of that weight.", "The d shell of Y is wide enough to take in part of the neighbours' states, so its weight in the filled states and at the Fermi level can be too high.", "These states are calculated without spin–orbit coupling, which would split Se 4p and Te 5p."], "values": {"filled_shells": {"Y 4d": {"electrons_per_atom": 2.2, "centre_eV": -2.97, "lower_mark_eV": null, "upper_mark_eV": -0.3}, "Si 3p": {"electrons_per_atom": 3.2, "centre_eV": -2.16, "lower_mark_eV": -3.3, "upper_mark_eV": -1.8}, "Te 5s": {"electrons_per_atom": 1.6, "centre_eV": -12.66, "lower_mark_eV": -12.9, "upper_mark_eV": -12.3}, "Te 5p": {"electrons_per_atom": 4.5, "centre_eV": -4.28, "lower_mark_eV": -5.5, "upper_mark_eV": -3.1}, "Se 4p": {"electrons_per_atom": 4.5, "centre_eV": -5.2, "lower_mark_eV": -6.0, "upper_mark_eV": -4.1}}, "states_at_the_fermi_level_per_eV_per_atom": 0.46, "mean_states_per_eV_per_atom_in_ranges_from_the_fermi_level": {"−1.5 to 0 eV": 0.36, "−0.3 to 0 eV": 0.38, "0 to 0.3 eV": 0.4, "0 to 1.5 eV": 0.63}, "shares_at_the_fermi_level_percent": {"Y 4d": 85, "Te 5p": 4, "Se 4p": 2, "Si 3p": 1, "the rest": 8}, "states_at_the_fermi_level_per_eV_per_atom_of_its_element": {"Y 4d": 0.73, "Si 3p": 0.058, "Te 5s": 0.005, "Te 5p": 0.083, "Se 4p": 0.055}}, "structure": {"cell": {"a": 8.28, "c": 20.872}, "sites": [["Y", "6c", 0, 0, 0.2609], ["Y", "18h", 0.1638, 0.8362, 0.0738], ["Si", "3a", 0, 0, 0], ["Te", "9d", 0.5, 0, 0.5], ["Se", "9e", 0.5, 0, 0]], "relaxed_in": "r²SCAN+rVV10", "starting_structure": "a calculated one from the Alexandria database"}, "ground_state": {"method": "r²SCAN+rVV10", "program": "our DFT code", "energy_above_hull_meV_per_atom": 63, "magnetic_order": "none"}, "notes_on_the_results": {"notes": ["Part of Y 4d lies far down, among the s bands, which pull its lower mark down to −8.7 eV, so that isn't given as a value.", "Within 1.5 eV of the Fermi level the density of states, per eV and atom and averaged over about 0.1 eV, is highest (0.89) at +1.10 eV. Within 1.5 eV of the Fermi level it is lowest (0.023) at the lower end of that range."]}, "run_times": {"this_property": ["Our DFT code, r²SCAN+rVV10 single point with density of states (15 atoms, 6×6×6 k-mesh, 10×10×10 k-mesh for the density of states): 46 s on 16 vCPUs (AMD EPYC)."]}}